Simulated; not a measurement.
{"formula": "Rb2SiSe4", "space_group": "C2/m", "property": "refractive index and optical absorption", "method": {"name": "r²SCAN+rVV10 by independent particles, moved to HSE06's gap, without excitons, local fields, phonons or spin–orbit coupling", "program": "dft", "known_error": "In our tests on 54 crystals with direct gaps over 1.2 eV, it missed the refractive index measured below the gap by 3% on average, while Abbe numbers were about a quarter too high, and absorption near the edge was often only half the measured."}, "notes": ["Local fields, which are strong in a molecule or a molecular ion, would lower the index most along its bonds, and can halve the birefringence.", "The onsets share the error of HSE06's gap. In our tests on 150 semiconductors to which it gave 1 to 4 eV, HSE06 missed the measured gap by 0.3 eV on average, and was up to about 1 eV too narrow in ionic ones.", "Coordinates of k are in the reciprocal axes of the conventional cell.", "The remaining notes are on the crystal's structure and ground state.", "The gap in r²SCAN+rVV10 is typically 20 to 30% too narrow, by our tests."], "values": {"refractive_index_at_long_wavelengths": 2.15, "electronic_permittivity": 4.62, "refractive_index_at_589_nm": 2.29, "refractive_index_at_589_nm_by_polarisation": {"along b": 2.11, "at 11° from c": 2.12, "at 21° from a": 2.59}, "birefringence_at_long_wavelengths": 0.364, "birefringence_at_589_nm": 0.483, "abbe_number": null, "onset_of_direct_absorption_at_1_per_μm_eV": 3.12, "onset_above_band_gap_eV": 0.45, "onset_of_direct_absorption_at_10_per_μm_eV": 3.29, "direct_absorption_at_589_nm_per_μm": 0, "efficiency_of_an_ideal_solar_cell_0.5_μm_thick_by_direct_absorption_percent": 4.4}, "structure": {"cell": {"a": 14.696, "b": 7.4, "c": 9.71, "beta": 121.95}, "sites": [["Rb", "4i", 0.0921, 0, 0.354], ["Rb", "4i", 0.3427, 0, 0.2122], ["Si", "4i", 0.3401, 0, 0.7907], ["Se", "4i", 0.1784, 0, 0.7576], ["Se", "4i", 0.3738, 0, 0.5951], ["Se", "8j", 0.0921, 0.2506, 0.0398]], "relaxed_in": "r²SCAN+rVV10", "starting_structure": "a calculated one, made by putting other elements into a structure from the Materials Project or the Crystallography Open Database and relaxing it with the learned potential PET-OMat"}, "ground_state": {"method": "r²SCAN+rVV10", "program": "dft", "energy_above_hull_meV_per_atom": 0, "magnetic_order": "none"}, "notes_on_the_results": {"notes": ["Every transition is moved up by 0.64 eV, which makes the least direct gap 2.74 eV, as in HSE06. The band gap in HSE06 is 2.67 eV, and without phonons nothing is absorbed between the two.", "The transition across r²SCAN+rVV10's least direct gap, at the zone-boundary point k = (1, 0, −0.5), is forbidden or nearly so: its Kane energy 2|p|²/m is under 0.01 eV. The first transition at that point whose mean Kane energy is 1 eV or more lies 0.99 eV higher.", "Direct absorption that is under 1 per μm, but can still matter in a thick piece, begins at the least direct gap of 2.74 eV.", "Some polarisation reaches 1 per μm at 2.83 eV, and at 3.23 eV all of them do, a spread of 0.40 eV. The first polarisation lies along b and the last along c, 90° apart. In between, the strongest absorption falls back to 1.5 per μm, at 3.12 eV.", "Up to 10 eV, the mean ε₂, smoothed by 0.1 eV, has 5 peaks, of which the lowest in energy and the most prominent are 5.3 at 3.8 eV, 5.3 at 5.5 eV, 6.2 at 7.3 eV and 7.4 at 7.8 eV.", "The mean index rises by 0.1317 from 656 to 486 nm, for an Abbe number of 9.8, which doesn't count, since the crystal absorbs at or near those wavelengths.", "Sunlight (AM1.5G) offers 4.3 mA/cm² above the band gap of 2.67 eV, of which a film 500 nm thick on a mirror, with no reflection at its front, absorbs 2.0 by direct transitions. With only the radiative loss of a perfect absorber with that gap, a film's efficiency would be 4.4%."]}, "run_times": {"this_property": ["HSE06 single point with band energies (14 atoms, 3×3×3 k-mesh, bands at 7 k-points): 37 s on 16 vCPUs (Intel Xeon).", "r²SCAN+rVV10 single point with independent-particle optics (14 atoms, 45 k-points, 164 bands, k·p interpolation between the k-points): 2.0 min on 4 vCPUs (Intel Xeon).", "r²SCAN+rVV10 single point with independent-particle optics (14 atoms, 45 k-points, 1 k-point for the optics, 28 empty bands): 58 s on 4 vCPUs (Intel Xeon).", "Together these used 22 vCPU-minutes."]}}